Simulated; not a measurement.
{"material": "amorphous Hf₀.₇B₀.₃O₁.₈₅ on monolayer MoS₂", "family": "amorphous insulators on monolayer channels", "design": {"channel": "MoS2", "host": "Hf", "guest": "B", "share": 0.3, "nitrogen": 0}, "what": "band alignment of amorphous Hf₀.₇B₀.₃O₁.₈₅ and monolayer MoS₂, as the mean of 16 stacks", "method": "A stack is periodic, with one perfect trigonal prismatic sheet of 12 formula units between the two faces of a film of the insulator. The film was melted and quenched alone by the learned potential PET-MAD, with every mass set to 25 u, and four hydrogens on each face, which extra anions balance (two H₂O in an oxide). Restraints kept it within 21 Å, the anions apart, and each hydrogen on an anion near its face. That potential, with D3's dispersion, laid the sheet on the film and set the stack's height. Then r²SCAN+rVV10 relaxed its atoms for up to about eight steps at Γ, and r²SCAN at one other k-point lined up the sheet and the film's middle by the potentials at their atoms. The insulator's edges are medians over 6 cells of the glass alone, which PET-MAD quenched and r²SCAN relaxed. They are from PBE0 with 1/ε∞ of exact exchange, in one snapshot of PET-MAD's zero-point and 300 K vibrations. The sheet is cut from the 2H crystal, as r²SCAN+rVV10 relaxes that. Its edges are the free sheet's in HSE06, each moved as spin–orbit coupling moves r²SCAN's. The code is our DFT code, but for the crystal, the spin–orbit shifts and the glass's ε∞, which are VASP's. The optical permittivity is from r²SCAN in VASP.", "check_against_measurements": {"summary": "This method failed its check, against 20 barriers for holes by photoemission on MoS₂ and WS₂ of one or more layers. A change of insulator was 1.31 eV off (root mean square), where 0.5 was allowed and predicting no change gives 1.28. The values were 1.0 eV off, and the worst, one each of TiO₂ and ZnO, 2.5 eV. Three changes of channel on silica were 0.95 eV off, against 0.57. Six conduction edges by internal photoemission were from 0.4 eV too low to 1.4 eV too high. These figures are from before hydrogen was tethered to the anions in the melt. The channel's gap, which the barrier for electrons subtracts, is unchecked, as are the density, the permittivity and the bonds.", "properties": {}}, "caveats": ["The barriers rest on the dipoles of the film's faces, which the potential and the assumed amount of hydrogen set, and the standard errors leave that out. The potential feels no long-range field, and nothing keeps a film unpolarised. So a stack's barriers are for the film's middle, between faces whose own can differ by 2 eV. An insulator that is grown on a sheet may meet it quite differently, and its screening of the sheet's gap isn't included.", "A stack has a gap if r²SCAN gives it over 0.3 eV at its one k-point. The others are averaged in, and the mean is unsound if they are the majority.", "By our own rule, a cell is partly crystallised if its cations' strongest Bragg peak is over half a perfect crystal's. Glassy ones have 0.15 to 0.4 of it, and some lie between.", "The hybrid's gaps of these glasses can miss those of real films by about 2 eV either way. Silica's is 9.9 eV against a measured 8.9 (Afanas'ev and Stesmans, 2000).", "The quick quench leaves defects in some films, such as molecules of water, or silicon with under four anions."], "against_photoemission": "This very pair wasn't compared. In the check's HfO₂ on multilayer MoS₂, the barrier for holes is 0.19 eV above the median of 2 series of measurements (whose values span 0.2 eV). This design may miss by another amount.", "percent_of_stacks_with_a_gap": 100.0, "channel_gap_ev": 2.088, "values": {"electron_barrier_ev": 2.389, "hole_barrier_ev": 2.337, "insulator_gap_ev": 6.815, "density_g_cm3": 7.058, "optical_permittivity": 3.53}, "standard_errors_of_sampling": {"electron_barrier_ev": 0.132, "hole_barrier_ev": 0.111, "insulator_gap_ev": 0.164, "density_g_cm3": 0.083, "optical_permittivity": 0.048}, "standard_deviation_between_stacks_ev": 0.277, "with_the_glass_edges_from": {"r2scan": {"electron_barrier_ev": 1.576, "hole_barrier_ev": 1.101}, "hse06": {"electron_barrier_ev": 1.985, "hole_barrier_ev": 1.829}, "dielectric_dependent_pbe0_at_rest": {"electron_barrier_ev": 2.478, "hole_barrier_ev": 2.463}}, "partly_crystallised_but_counted_with_the_rest": {"stacks": "0 of 16", "cells_of_the_glass": "0 of 6"}, "estimate_for_four_sheets": {"how": "No such stack was calculated. Four free sheets' edges are placed by the potentials at their outermost sheet's atoms, in the monolayer's line-up. They are from a 6×6 k-mesh, which can widen the gap by about 0.1 eV.", "electron_barrier_ev": 2.397, "hole_barrier_ev": 2.877, "channel_gap_ev": 1.541}, "definitions": "The barrier for holes is the channel's valence edge less the insulator's, and that for electrons is the insulator's conduction edge less the channel's. By our own rule, the glass's valence edge passes over one filled level for every 20 anions, which in oxides usually puts it 0.2 to 0.7 eV under the highest, and with nitrogen can put it further. Its conduction edge passes over up to as many empty levels that are spread over fewer than ten atoms.", "run_times": ["r²SCAN and HSE06 on the channel in our DFT code, 2 runs (3 to 12 atoms): 8 to 30 s each on 16 vCPUs (AMD EPYC, Intel Xeon).", "melt, quench and vibrations of the glass with PET-MAD, 6 runs (114 atoms): 2,538 to 2,713 s each on 4 vCPUs (AMD EPYC).", "r²SCAN relaxation of the glass in our DFT code, 6 runs (114 atoms): 170 to 969 s each on 16 vCPUs (AMD EPYC, Intel Xeon).", "levels of the glass in our DFT code, once with HSE06 and twice with dielectric-dependent PBE0, 6 runs (114 atoms): 505 to 909 s each on 16 vCPUs (AMD EPYC, Intel Xeon).", "melt and quench of the film with PET-MAD, 16 runs (126 atoms): 1,660 to 2,568 s each on 4 vCPUs (AMD EPYC).", "relaxation of the sheet on the film with PET-MAD and D3, 16 runs (162 atoms): 400 to 730 s each on 4 vCPUs (AMD EPYC).", "r²SCAN+rVV10 relaxation of the stack in our DFT code, 16 runs (162 atoms): 93 to 201 s each on 16 vCPUs (AMD EPYC, Intel Xeon)."]}